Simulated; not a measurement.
{"formula": "Sr2MnNbO6", "space_group": "I4/mmm", "property": "effective masses", "method": {"name": "r²SCAN+U without spin–orbit coupling or phonons, as the bare bands' conductivity masses, averaged over each edge's carriers at 300 K", "program": "The DFT code and BoltzTraP2 26.3.1", "known_error": "We have no test on magnets, whose masses depend strongly on the functional and the U."}, "notes": ["A carrier's mass is the harmonic mean over directions.", "The distance to the next band is the least at one k-point, among the states within 0.1 eV of the edge.", "The moments are held in their order, which a real crystal may have lost at 300 K. Another order, even of nearly the same energy, can halve or double a heavy mass.", "Values are capped at 50 mₑ. A heavier mass is only rough, and the interpolation's noise can make it far too light.", "These masses can depend strongly on the U, and with the same U two codes differed by a quarter in one of our tests. Real carriers in such a crystal may hop as small polarons, which are left out.", "The remaining notes are on the crystal's structure and ground state.", "In our tests on oxides, the gap in r²SCAN with a U missed measured ones by 0.5 eV on average, and was about as often too wide as too narrow.", "r²SCAN+U can choose the wrong magnetic order, or give one to a crystal that really has none."], "caution": "Some of these results are doubtful; see the notes after them.", "values": {"electron_mass_mₑ": 0.54, "electron_masses_by_direction_mₑ": {"in the ab plane": 0.36, "along c": "over 50"}, "electron_density_of_states_mass_mₑ": 2.2, "effective_density_of_conduction_states_at_300_K_per_cm3": 8.2e+19, "distance_to_the_next_conduction_band_of_its_spin_eV": 0.82, "hole_mass_mₑ": 0.72, "hole_masses_by_direction_mₑ": {"in the ab plane": 1.9, "along c": 0.32}, "hole_density_of_states_mass_mₑ": 1.6, "effective_density_of_valence_states_at_300_K_per_cm3": 5.3e+19, "distance_to_the_next_valence_band_of_its_spin_eV": 1.7}, "structure": {"cell": {"a": 5.506, "c": 8.3}, "sites": [["Sr", "4d", 0, 0.5, 0.25], ["Mn", "2a", 0, 0, 0], ["Nb", "2b", 0, 0, 0.5], ["O", "4e", 0, 0, 0.2636], ["O", "8h", 0.2458, 0.2458, 0]], "relaxed_in": "r²SCAN+U (U = 1.7 eV on Mn)", "starting_structure": "a calculated one from the Materials Project"}, "ground_state": {"method": "r²SCAN+U", "program": "dft", "energy_above_hull_meV_per_atom": 8, "magnetic_order": "antiferromagnetic"}, "notes_on_the_results": {"notes": ["Electrons: 0.36 mₑ in the ab plane and 2400 along c, with a harmonic mean of 0.54. Their density-of-states mass, with all bands and valleys, is 2.20 mₑ. At the edge's own wavevector, the next band of its spin lies 0.92 eV higher. Among the states within 0.1 eV of the edge, that vertical distance falls to about 0.82 eV.", "The gap of these bands, 0.79 eV, is well under HSE06's, 2.34, but HSE06 can overstate the gaps of such compounds, so either may be the nearer.", "The magnetic cell is twice as large as the crystal's primitive cell. That folds the bands, so the next band can be the same one, brought from another wavevector.", "The remaining notes are on the crystal's structure and ground state.", "The crystal lies 8 meV per atom above another structure of this formula, one from the Materials Project in space group P2_1/m."]}, "run_times": {"this_property": ["r²SCAN+U single point with band energies, 6 runs (20 atoms, 216 k-points, spin-polarised): from 26 s (bands at 50 k-points) to 72 s (bands at 320 k-points) on 16 vCPUs (AMD EPYC), summing to 5.4 min.", "BoltzTraP2, band interpolation and Boltzmann transport (20 atoms, 4 bands, 756 irreducible k-points): 22 s on 4 vCPUs (AMD EPYC).", "Together these used 88 vCPU-minutes."]}}